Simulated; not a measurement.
{"formula": "VCu5Au6", "space_group": "Immm", "property": "electric field gradients and quadrupole couplings", "method": {"name": "r²SCAN", "program": "dft", "known_error": "These runs use the DFT code's usual PAW data, as the ground state did."}, "notes": ["The gradients are for atoms at rest. Vzz is the tensor's principal value of largest size. A coupling is the size of eQVzz/h, for the isotope's tabulated quadrupole moment Q (Stone, IAEA, INDC(NDS)-0833, 2021). A site's number counts its element's sites in the structure's order.", "Spin–orbit coupling is left out, which can move the gradients at and beside Au. In our tests it moved some heavy elements' by next to nothing, and Bi's in Bi₂Se₃ by over half.", "The gradients are those of the magnetic state, whose order, uneven filling of the orbitals or slight distortion can give a site a gradient or an asymmetry that the structure's symmetry forbids. Where it makes a site's atoms differ, the largest is given. An NQR line leaves out the hyperfine field of that order, which would split it.", "The remaining notes are on the crystal's structure and ground state.", "r²SCAN can give a metal moments that are too large, or that the real one lacks, and can choose the wrong order."], "caution": "Some of these results are doubtful; see the notes after them.", "values": {"sites": {"V": {"Vzz_1e21_V_per_m2": 0.9, "asymmetry": 0.63, "isotope": "51V", "quadrupole_coupling_size_MHz": 1.13, "highest_NQR_line_MHz": 0.231}, "Cu1": {"Vzz_1e21_V_per_m2": 0.32, "asymmetry": 0.92, "isotope": "63Cu", "quadrupole_coupling_size_MHz": 1.68, "highest_NQR_line_MHz": 0.948}, "Cu2": {"Vzz_1e21_V_per_m2": -0.55, "asymmetry": 0.32, "isotope": "63Cu", "quadrupole_coupling_size_MHz": 2.91, "highest_NQR_line_MHz": 1.48}, "Cu3": {"Vzz_1e21_V_per_m2": -0.65, "asymmetry": 0.73, "isotope": "63Cu", "quadrupole_coupling_size_MHz": 3.44, "highest_NQR_line_MHz": 1.87}, "Au1": {"Vzz_1e21_V_per_m2": -1.25, "asymmetry": 0.49, "Vzz_axis": "at 84° to its shortest bond (to Cu)", "isotope": "197Au", "quadrupole_coupling_size_MHz": 16.5, "highest_NQR_line_MHz": 8.6}, "Au2": {"Vzz_1e21_V_per_m2": 7.13, "asymmetry": 0.23, "Vzz_axis": "at 54° to its shortest bond (to Cu)", "isotope": "197Au", "quadrupole_coupling_size_MHz": 94.4, "highest_NQR_line_MHz": 47.6}}}, "structure": {"cell": {"a": 4.132, "b": 6.996, "c": 12.351}, "sites": [["V", "2a", 0, 0, 0], ["Cu", "2d", 0.5, 0, 0.5], ["Cu", "4i", 0, 0, 0.3301], ["Cu", "4j", 0.5, 0, 0.1591], ["Au", "4h", 0, 0.2388, 0.5], ["Au", "8l", 0, 0.256, 0.1689]], "relaxed_in": "r²SCAN", "starting_structure": "a calculated one from the Alexandria database"}, "ground_state": {"method": "r²SCAN", "program": "dft", "energy_above_hull_meV_per_atom": 38, "magnetic_order": "antiferromagnetic"}, "notes_on_the_results": {"notes": ["At Au1, a coarser mesh of k-points changes the gradient by 6%.", "By Löwdin's projections in the DFT code, Au1's d orbitals hold 9.72 electrons, and dxy + dx²−y² − (dxz + dyz)/2 − dz² is −0.01, with z along the axis of Vzz; Au2's d orbitals hold 9.74 electrons, and dxy + dx²−y² − (dxz + dyz)/2 − dz² is +0.02, with z along the axis of Vzz. These counts move charge from anions to cations, so they compare only between sites with like neighbours, and to about 0.03 electron. A positive imbalance makes Vzz more positive, but uneven p orbitals, which aren't counted, often outweigh it.", "The gradient at Au1 and Au2 is less sure than the known error says. Those of linear gold(I) were 11 to 38% too small, and those of square-planar gold(III) up to 1.9 mm/s off, most of all where the measured one is near zero.", "At V, Cu1, Cu2 and Cu3, a coarser mesh of k-points may change the gradient by up to a quarter, or by 0.04 × 10²¹ V/m² where it is small.", "Where the asymmetry is near 1, Vzz's sign and axis say little.", "The remaining notes are on the crystal's structure and ground state.", "In its magnetic order, a distortion strains the crystal by up to 0.2%, which is averaged out in the structure that is given."]}, "run_times": {"this_property": ["r²SCAN single point with electric field gradients (24 atoms, 540 k-points, spin-polarised): 9.7 min on 16 vCPUs (Intel Xeon).", "r²SCAN single point with electric field gradients on a coarser k-mesh as a check (24 atoms, 240 k-points, spin-polarised): 3.6 min on 16 vCPUs (Intel Xeon).", "r²SCAN single point (24 atoms, 240 k-points, spin-polarised): 67 s on 16 vCPUs (AMD EPYC).", "Together these used 3.8 vCPU-hours."]}}